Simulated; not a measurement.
{"formula": "Na2Ni2NpS4", "space_group": "C2/m", "property": "relaxed structure and formation energy", "method": {"name": "r²SCAN", "program": "dft", "known_error": "On compounds of Pa to Cm in our tests, with or without rVV10, it missed over 50 measured formation enthalpies by 0.07 to 0.08 eV per atom and 147 volumes by 2.2% on average."}, "notes": ["A learned potential took the relaxation's first steps, and DFT finished it. No distortion of lower symmetry was looked for, except any that an order of spins or orbitals brings, so the crystal may be unstable against one.", "The values with spin–orbit coupling rest on a further run, with no atom moved and the spins started along c. All the others leave it out. With Pa to Cm we haven't tested the coupling's effect on the formation energy against measurement, and it can differ much between functionals and between programs.", "The hull is built from a list of measured and predicted phases of these elements, in the same method. Most of those were relaxed by a learned potential and then loosely by DFT, which in a few left the potential's cell as it was.", "In our tests the cohesive energies of 22 transition metals missed by 0.4 eV per atom on average, and a compound carries its elements' errors in proportion.", "In our tests the cohesive energies of Th to Cm missed by up to 1 eV per atom.", "A label such as S1 counts that element's sites, in the structure's order.", "The formation energy is relative to bcc Na, ferromagnetic fcc Ni, α-Np and orthorhombic S₈.", "Our list of phases has no other structure of this formula, so none was compared.", "A partly filled 5f shell has several states in r²SCAN, and a calculation can end in one that is up to 0.1 eV per atom above the lowest, with another gap and another ranking of the magnetic orders.", "The moments on neptunium are the spins alone, without the orbital moment, which opposes the spin and is usually as large or larger. The real moments on neptunium, and their order, may be quite different, or they may vanish.", "Neptunium has no stable isotope, so this crystal is radioactive.", "r²SCAN can choose the wrong magnetic order, or give one to a crystal that really has none."], "structure": {"cell": {"a": 13.973, "b": 3.784, "c": 7.221, "beta": 113.16}, "sites": [["Na", "4i", 0.1306, 0, 0.5644], ["Ni", "4i", 0.3105, 0, 0.0045], ["Np", "2a", 0, 0, 0], ["S", "4i", 0.209, 0, 0.1938], ["S", "4i", 0.4794, 0, 0.2493]], "relaxed_in": "r²SCAN", "before_relaxation": {"source": "a calculated one from the Alexandria database", "space_group": "C2/m", "cell": {"a": 13.793, "b": 3.78, "c": 7.067, "beta": 111.69}, "sites": [["Na", "4i", 0.1335, 0, 0.5667], ["Ni", "4i", 0.3153, 0, 0.0039], ["Np", "2a", 0, 0, 0], ["S", "4i", 0.2057, 0, 0.187], ["S", "4i", 0.4805, 0, 0.2479]]}}, "values": {"formation_energy_eV_per_atom": -1.214, "energy_above_hull_meV_per_atom": 69, "cohesive_energy_eV_per_atom": 4.29, "band_gap_eV": 0.49, "gap_is_direct": false, "least_direct_gap_eV": 0.54, "density_g_per_cm3": 5.0, "volume_Å3_per_atom": 19.5, "magnetic_order": "antiferromagnetic", "kind_of_order_is_decided_in_this_method": true, "net_moment_μB_per_formula_unit": 0.0, "formation_energy_with_spin_orbit_eV_per_atom": -1.208, "band_gap_with_spin_orbit_eV": 0.48, "dimensions_of_bonding": 3, "is_polar": false, "nearest_neighbours_Å": {"Ni–S": 2.32, "Np–S": 2.7, "Na–S": 2.93}, "neighbours": {"Na": "7 S at 2.93 to 3.27 Å and 1 Ni at 3.18 Å", "Ni": "4 S (3 at 2.32 and 1 at 2.33 Å) and 2 Ni at 2.52 Å [NiS₄ tetrahedron, angles 103 to 114°]", "Np": "6 S at 2.70 Å [NpS₆ octahedron]", "S1": "3 Ni at 2.32 Å, 1 Np at 2.70 Å and 3 Na (2 at 2.93 and 1 at 3.27 Å)", "S2": "1 Ni at 2.33 Å, 2 Np at 2.70 Å and 4 Na (2 at 3.06 and 2 at 3.07 Å)"}, "shortest_distances_of_other_pairs_Å": {"Ni–Np": 3.27, "Na–Na": 3.39, "Na–Np": 3.75, "Np–Np": 3.78}, "lowest_mixture_of_other_formulas": [{"formula": "Na2NpS3", "space_group": "C2/m", "share_of_atoms": 0.667, "formation_energy_eV_per_atom": -1.746, "structure_is_by_analogy": true}, {"formula": "Ni3S2", "space_group": "R32", "share_of_atoms": 0.278, "formation_energy_eV_per_atom": -0.432, "structure_is_from": "the Materials Project"}, {"formula": "Ni", "share_of_atoms": 0.056}], "energy_above_that_mixture_meV_per_atom": 69}, "notes_on_the_results": {"notes": ["Through its 7 S, Na shares faces with 3 Na and 1 Np, edges with 4 Na, 3 Ni and 1 Np, and corners with 7 Ni and 6 Np. Through its 4 S, Ni shares edges with 3 Na, 2 Ni and 2 Np, and corners with 7 Na, 2 Ni (Ni–S–Ni 109°) and 1 Np. Through its 6 S, Np shares faces with 2 Na, edges with 2 Na, 4 Ni and 2 Np, and corners with 12 Na and 2 Ni.", "In its magnetic order, a distortion strains the crystal by up to 1.1% and shifts atoms by up to 0.09 Å, which is averaged out in the structure that is given. Before that averaging, Ni has 4 S (1 at 2.29, 2 at 2.33 and 1 at 2.35 Å).", "Its gap is called direct or indirect in the zone of the magnetic cell, which is twice as large as the crystal's primitive cell and folds its bands. r²SCAN puts the filled 5f levels of neptunium too high and the empty ones too low, so the real gap may be much wider than r²SCAN's.", "Spin–orbit coupling changes the gap by at most a third, and on average narrows the direct gaps by under a third of the least one, so the bands are taken not to be inverted by it."]}, "run_times": {"relaxation_and_ground_state": ["The learned potential PET-OMat, first guess at the structure, which DFT may not use (9 atoms): 9 s on 4 vCPUs (AMD EPYC).", "r²SCAN single point (9 atoms, 60 k-points, spin-polarised): 2.5 min on 4 vCPUs (Intel Xeon).", "r²SCAN single point, 26 runs (spin-polarised): from 13 s (9 atoms, 200 k-points, light settings) to 7.0 min (18 atoms, 320 k-points) on 16 vCPUs, summing to 51 min.", "r²SCAN relaxation, 9 runs (spin-polarised): from 3.7 min (9 atoms, 240 k-points, 9 steps) to 25 min (18 atoms, 5×5×5 k-mesh, 11 steps) on 16 vCPUs (Intel Xeon), summing to 73 min.", "r²SCAN single point with band energies, 4 runs (18 atoms, spin-polarised): from 56 s (36 k-points, bands at 14 k-points) to 5.4 min (320 k-points, bands at 239 k-points) on 16 vCPUs (Intel Xeon), summing to 14 min.", "r²SCAN+SOC single point with band energies, 2 runs (18 atoms, 36 k-points): 8.4 min (bands at 14 k-points) and 21 min (with a search for the band edges over many further k-points) on 16 vCPUs.", "Together these used 45 vCPU-hours."]}}